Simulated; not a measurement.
{"step": "Ni(CH3CH(CH3)NCHCHNC(CH3)CH3)* → Ni* + CH3CH(CH3)NCHCHNC(CH3)CH3*", "face": "NiSi(010)", "about": "Part of a network of reactions for the thermal atomic layer deposition of NiSi on itself. The slab was cut from the crystal at rev-vdW-DF2's lattice (a = 5.156, b = 3.364, c = 5.600 Å), and is 6.7 Å thick, with its lowest 40% of atoms held and Ni and Si outermost. In rev-vdW-DF2 its surface energy is 16% above that of the lowest face that was tried, (111), at chemical potentials midway between those of the film's equilibria with its two neighbouring solids. In rev-vdW-DF2's tests of this slab with Cl, CO and an adatom, a finer k-mesh than the energies' moved an energy of adsorption by up to 0.01 eV (0.9%), a wider cell (where the site was the same) by 0.05 eV (3.9%), and more held layers by 0.03 eV (2.3%), where the percentages are of those energies' mean size. Large adsorbates in the wide cell also shift the top atoms sideways, by up to 0.5 Å, which those tests don't cover. ", "method": "Plane-wave PAW DFT in our DFT code. rev-vdW-DF2 made the structures and vibrations, from starts that learned potentials proposed, and r²SCAN+rVV10, optB88-vdW and RPBE are single points on those structures. optB88-vdW is close kin to rev-vdW-DF2, so their agreement shows little, and RPBE has no dispersion, so it binds large fragments too weakly. A star marks what is adsorbed. Each fragment is alone in its cell on a clean face, where a film that grows is crowded and rough. Energies are electronic, with no zero-point energy unless they say so. The slab is Ni60Si60, with its lowest 48 atoms held, in a cell of 1.73 nm² by 25 Å, with a dipole correction. Its k-mesh is 2×2 shifted for structures and 3×3 shifted for energies, which are extrapolated from a Gaussian smearing of 0.2 eV. Each energy had a search for lower electronic states. rev-vdW-DF2's also tested for a magnet, and the other methods have spin only where it found one. Wavenumbers are with the slab held still, so by the reduced mass the stretch of a bond to one of its atoms is too low, by up to about half where that atom is much the lighter. Reactants and products are each at their lowest found, and apart, from runs that aren't among those timed here. Atoms count as bonded within 1.22 times the sum of their covalent radii plus 0.1 Å, and hollows of different stacking aren't told apart.", "search": "The learned potential PET-MAD began 32 scans, and refined the lowest, which it also tried at 24 other places. Another learned potential climbed from 32 copies of the lowest tops. DFT tried 3 of the lowest paths, and a lower one may exist. Moves between sites and conformers are taken to be faster than the step. One calculator jumped between all these structures, which is the likely cause of any warning on its trajectory's energy.", "known_errors": ["Against 15 barriers of small molecules on Ru, Rh, Ir and NiAl, derived from measurements (three are those of functionals that match molecular beams, one of them RPBE), the mean absolute error was 0.41 eV (46% of the mean size) in rev-vdW-DF2, 0.50 (55%) in r²SCAN+rVV10, 0.35 (39%) in optB88-vdW and 0.16 (18%) in RPBE. On average rev-vdW-DF2 put the 7 from the gas 0.56 eV (77%) too low, the 5 splittings on the surface 0.29 eV (31%) too low and the 3 recombinations 0.28 eV (22%) too high. In rev-vdW-DF2, 29 differences between them of over 0.2 eV (0.87 on average) were 58% off, and 86% had the right sign. So rev-vdW-DF2 missed our pass mark (0.2 eV and 25%, with differences under 50% off and 85% right in sign). RPBE met it. Trends between faces are barely tested. No measured case had a halogen, a precursor or a large ligand, or was on Mo or a silicide.", "In all 26 whole reactions that were checked against tabulated enthalpies (of metal halides, carbonyls and RuO₄), all four methods put the way from the gaseous precursor to the film too far uphill, by a mean 1.6 to 1.9 eV a molecule (47% to 57% of the mean size). Their spread doesn't show this error, and how it's shared among the steps is unknown.", "A random 162 steps were searched again on PET-MAD alone, about three times as hard and from another seed. In rev-vdW-DF2 its top was over 0.1 eV lower (about 14% of a typical barrier) in 24, and that much higher in 11. Only 10 of the lower ones were converged saddles that lead to the products, and those were at most 0.5 eV lower.", "As a test of the program alone, VASP made r²SCAN+rVV10 single points on the same structures for 1099 steps of smaller fragments without spin. Its barriers differed from our DFT code's by a mean 0.004 eV (0.6% of their mean size), and by at most 0.03."], "outcome": "On the lowest proposed path DFT couldn't converge this step's saddle, so the barrier is only an estimate, which may be too high or too low. The top is no stationary point: DFT relaxed it with its reacting coordinates held where PET-MAD's path was highest, and with springs on any other bond within the adsorbate that was about to part. ", "reaction_energy_eV": {"rev-vdW-DF2": -0.11, "r²SCAN+rVV10": -0.2, "optB88-vdW": -0.14, "signs": "differ, but only by RPBE's"}, "in_rev-vdW-DF2": {"apart": {"Ni(CH3CH(CH3)NCHCHNC(CH3)CH3)*": "Ni to 4 Ni and 3 Si; C to 1 Si; N to 1 Si (×2); C to 1 Ni and 1 Si", "Ni*": "Ni to 4 Ni and 3 Si", "CH3CH(CH3)NCHCHNC(CH3)CH3*": "C to 1 Si; N to 1 Si (×2); C to 1 Ni and 1 Si"}, "at_the_top": {"bonds_to_the_slab_Å": {"Ni1–Si(s)": [2.23, 2.27, 2.33, 2.67], "Ni1–Ni(s)": [2.49, 2.54, 2.61, 2.61], "C6–Si(s)": [1.97], "N11–Si(s)": [1.81], "N16–Ni(s)": [1.98]}, "own_bonds_Å": {"C2–C6": 1.54, "C6–C7": 1.54, "C6–N11": 1.51, "N11–C12": 1.38, "C12–C14": 1.37, "C14–N16": 1.35, "N16–C17": 1.5, "C17–C19": 1.53, "C17–C23": 1.53}, "bader_charge_e": -1.67, "bader_charges_e": {"Ni1": -0.24, "C2": 0.01, "C6": -0.28, "C7": 0.0, "N11": -1.36, "C12": 0.37, "C14": 0.45, "N16": -1.04, "C17": 0.31, "C19": 0.02, "C23": 0.02}, "work_function_eV": {"clean": 5.02, "with_it": 4.21}, "d_band_centre_of_the_bonded_atoms_when_clean_eV": -2.02, "largest_move_of_a_slab_atom_Å": 0.69, "structure_Å": "Ni1 0.00 0.00 0.42; C2 -0.48 -4.03 2.53; H3 0.32 -3.49 1.99; H4 -0.58 -3.57 3.53; H5 -0.16 -5.07 2.65; C6 -1.82 -3.96 1.78; C7 -2.89 -4.71 2.58; H8 -2.84 -4.48 3.66; H9 -2.72 -5.80 2.49; H10 -3.90 -4.50 2.21; N11 -2.17 -2.50 1.60; C12 -2.57 -1.84 2.74; H13 -2.92 -2.46 3.56; C14 -2.50 -0.49 2.98; H15 -2.72 -0.21 4.01; N16 -2.15 0.52 2.14; C17 -1.74 1.75 2.89; H18 -1.36 2.45 2.12; C19 -2.93 2.43 3.56; H20 -2.61 3.39 3.99; H21 -3.35 1.82 4.37; H22 -3.73 2.63 2.83; C23 -0.58 1.48 3.85; H24 -0.19 2.44 4.24; H25 -0.88 0.86 4.71; H26 0.24 0.97 3.32; Si(s) -0.97 0.60 -1.54; Ni(s) 1.37 0.50 -1.66; Ni(s) 0.09 -1.80 -1.47; Si(s) -1.64 -1.62 0.10; Si(s) 1.48 2.19 0.03; Si(s) 1.84 -1.23 0.10; Ni(s) -0.80 2.34 0.11; Ni(s) -2.54 0.56 0.20; Si(s) -1.66 -4.89 0.05"}}, "notes": ["Whatever has over nine atoms other than H is in a wider cell than the rest. Each energy is taken against its own cell's clean slab."], "run_times": ["a search for a fragment's poses with the learned potential PET-MAD (146 atoms): 1,993 s on 16 vCPUs (AMD EPYC).", "a search for a step's saddles with the learned potential PET-MAD (146 atoms): 2,999 s on 16 vCPUs (AMD EPYC).", "rev-vdW-DF2 search for a saddle and its ends in our DFT code, with the learned potential PET-MAD choosing the steps (146 atoms): 6,165 s on 16 vCPUs (AMD EPYC).", "rev-vdW-DF2 relaxation of a slab in our DFT code (120 atoms): 128 s on 16 vCPUs (Intel Xeon).", "rev-vdW-DF2 single point on a slab in our DFT code, with a search for lower electronic states, 3 runs (120 to 146 atoms): 95 to 1,141 s each on 16 vCPUs (Intel Xeon).", "r²SCAN+rVV10 single point on a slab in our DFT code, with a search for lower electronic states, 2 runs (120 to 146 atoms): 368 to 472 s each on 16 vCPUs (Intel Xeon).", "optB88-vdW single point on a slab in our DFT code, with a search for lower electronic states, 2 runs (120 to 146 atoms): 81 to 124 s each on 16 vCPUs (AMD EPYC).", "RPBE single point on a slab in our DFT code, with a search for lower electronic states, 2 runs (120 to 146 atoms): 87 to 119 s each on 16 vCPUs (AMD EPYC, Intel Xeon).", "searches for saddles and their ends with a learned potential, and not DFT (146 atoms): 46 s on one shared H100.", "rev-vdW-DF2 force constants of an adsorbate by finite differences in our DFT code, 5 runs (146 atoms): 2,743 to 3,456 s each on 16 vCPUs (Intel Xeon)."]}